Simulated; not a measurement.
{"material": "Sb on CdSe(0001)", "family": "semiconductors under one contact", "design": {"semiconductor": "CdSe", "face": "(0001)", "contact": "Sb"}, "name": "Sb on CdSe(0001)", "semiconductor": "CdSe", "semiconductor_face": "(0001)", "contact": "Sb", "contact_structure": "arsenic type", "contact_space_group": "R-3m", "spin": "none, so any magnetic order is left out", "terminating_element": null, "segregated_element": null, "method": "Periodic cells of alternating semiconductor and contact, each with two interfaces and its own orientation of the contact, which takes the strain. The learned potential PET-MAD chose each cell's endings and arrangement. Our DFT code then relaxed all but the semiconductor's middle in r²SCAN (PAW, 480 eV). A barrier joins r²SCAN's Fermi level to the bulk's HSE06 band edges through the electrostatic potential in that middle, with spin–orbit coupling in the valence edge. It is the named face's, and the interface energy is the mean of that face's and the opposite one's. The interface energy is against the bulk semiconductor and the strained contact, whose strain energy is the learned potential's, at the chemical potentials given, which are in the middle of any range that is left free, and against the pure element for any added atoms. That with no reservoir has each cell at the potentials that favour it least, of those that the two crystals allow. A relaxation has settled once its forces are under 0.12 eV/Å and the next step promises under 0.03 eV, or once they are under 0.35 eV/Å and two steps have gained under 0.03 eV.", "check_against_measurements": {"summary": "The calculated electron barriers were compared with 84 published values, for cleanly laid metals and a few silicides on 16 semiconductors, and their difference between two semiconductors under one contact was 0.42 eV off (root mean square), or 0.38 eV without two partly finished cases. Diamond, SiC, GaN and ZnO were then set aside, as their barriers had been 0.6 to 1.2 eV off in separate checks of changing the contact, and on the other eleven it was 0.30 eV off, against 0.58 eV for predicting none, with barriers that were 0.16 eV too low on average, and nearly 0.4 eV on ZnS, ZnTe and CdTe. The difference between two contacts on one III–V crystal was worse than predicting none, and so was that between two nitrides or other such compounds on Si or Ge. On Ge, counting a later comparison, six of the seven contacts that were calculated under 0.35 eV measure 0.49 to 0.60. The ordered alloys, InAs, GaSb, AlSb, AlP, BP, BAs, BeTe, CdSe, the polar faces of CdS, compound contacts on any of these but Si and Ge, hole barriers, interface energies and the effect of changing the face are unchecked.", "properties": {"electron barrier": {"bar": "missed, with an error in a change of 0.42 eV, against a bar of 0.40 and 1.50 for predicting no change, once two partly finished cases are counted", "least_change_taken_as_resolved": "0.45 eV"}}, "failed": {"a barrier's change between two contacts on one III–V crystal": "an error in a change of 0.22 eV, against a bar of 0.40 and 0.17 for predicting no change", "a barrier's change between two nitrides or other such compounds on Si or Ge": "an error in a change of 0.36 eV, against a bar of 0.40 and 0.26 for predicting no change"}}, "notes": ["with one cell, the barrier is that of the arrangement found, and another search could give a different one", "on this polar face the barrier is rough, as the potential's slope in the semiconductor's middle is followed in a straight line to the face", "every interface is clean and at 0 K; the search lets the outer 3 to 4 Å of each crystal mix, which for a reactive metal can take up most or all of the contact, as that may be only 11 Å thick", "the search is short and can miss the lowest arrangement, and the barriers have no image lowering or band bending", "the k-mesh is shifted to leave out the zone's centre, so states at a band's very edge aren't sampled; a negative barrier means that the Fermi level lies in the band, and its size is rough", "VASP supplied the band edges' small steps from the k-mesh to the true extrema, and the spin–orbit shift", "the search could add or remove outer atoms, so the element that meets the contact needn't be the one that usually ends this face"], "caution": "Some of these results are doubtful; see the notes after them.", "electron_barrier_eV": -0.57, "hole_barrier_eV": 1.98, "hse06_band_gap_eV": 1.41, "interface_energy_J_per_m2": 0.38, "interface_energy_with_no_reservoir_J_per_m2": 0.38, "values_are": "means over the cells", "cells_without_a_result": 0, "barrier_standard_error_eV": 0.14, "barrier_standard_error_is": "from the 0.14 eV by which such a contact's cells usually scatter", "chemical_potentials_against_the_elements_eV": {"Cd": -0.76, "Se": -0.76, "Sb": 0.0}, "cells": [{"contact_face": "(0001)", "contact_strains_percent": [0.1, 0.1], "area_angstrom2": 49.1, "formula": "Cd24Sb24Se24", "electron_barrier_eV": -0.57, "hole_barrier_eV": 1.98, "interface_energy_J_per_m2": 0.38, "rough_electron_barrier_at_the_opposite_face_eV": 1.05, "k_mesh": [4, 4, 1], "largest_force_eV_per_angstrom": 0.1, "relaxation_settled": true, "thickest_mixed_layer_angstrom": 0.0, "contact_atoms": 24, "contact_atoms_over_3.6_angstrom_from_the_semiconductors": 18, "structure_from_the_learned_potential": {"lattice_angstrom": [[0.0, 7.528, 0.0], [-6.519, -3.764, 0.0], [2.19, 1.246, 44.185]], "species": ["Sb", "Sb", "Sb", "Sb", "Sb", "Sb", "Se", "Se", "Se", "Cd", "Cd", "Cd", "Se", "Se", "Se", "Cd", "Cd", "Cd", "Se", "Se", "Se", "Cd", "Cd", "Cd", "Se", "Se", "Se", "Cd", "Cd", "Cd", "Se", "Se", "Se", "Cd", "Cd", "Cd", "Se", "Se", "Se", "Cd", "Cd", "Cd", "Se", "Se", "Se", "Cd", "Cd", "Cd", "Se", "Se", "Se", "Cd", "Cd", "Cd", "Sb", "Sb", "Sb", "Sb", "Sb", "Sb", "Sb", "Sb", "Sb", "Sb", "Sb", "Sb", "Sb", "Sb", "Sb", "Sb", "Sb", "Sb"], "cartesian_positions_angstrom": [[-0.037, 4.99, -16.887], [-4.376, 4.994, -16.888], [-2.202, 1.223, -16.888], [-0.03, 7.497, -15.384], [-2.21, 3.729, -15.384], [-4.382, -0.028, -15.385], [-6.524, -1.253, -12.95], [-2.176, 6.275, -12.95], [-4.35, 2.509, -12.949], [-0.004, 0.003, -11.979], [-4.35, 0.002, -11.979], [-2.178, 3.766, -11.978], [0.002, 0.006, -9.293], [-4.344, 0.006, -9.293], [-2.171, 3.77, -9.293], [-6.517, -1.248, -8.436], [-2.171, 6.279, -8.436], [-4.344, 2.515, -8.436], [-6.519, -1.255, -5.757], [-2.173, 6.273, -5.757], [-4.346, 2.509, -5.757], [-4.346, 0.0, -4.877], [0.0, 0.0, -4.877], [-2.173, 3.764, -4.877], [-4.346, 0.0, -2.212], [0.0, 0.0, -2.212], [-2.173, 3.764, -2.212], [-6.519, -1.255, -1.332], [-2.173, 6.273, -1.332], [-4.346, 2.509, -1.332], [-6.519, -1.255, 1.332], [-2.173, 6.273, 1.332], [-4.346, 2.509, 1.332], [-4.346, 0.0, 2.212], [0.0, 0.0, 2.212], [-2.173, 3.764, 2.212], [-4.346, 0.0, 4.877], [0.0, 0.0, 4.877], [-2.173, 3.764, 4.877], [-6.519, -1.255, 5.757], [-2.173, 6.273, 5.757], [-4.346, 2.509, 5.757], [-6.518, -1.261, 8.445], [-2.172, 6.267, 8.445], [-4.345, 2.503, 8.445], [-6.518, -3.77, 9.255], [-2.172, 3.758, 9.255], [-4.345, -0.006, 9.255], [-0.003, 7.514, 11.967], [-4.35, -0.014, 11.967], [-2.176, 3.75, 11.967], [-4.349, 2.496, 12.812], [-2.176, 6.26, 12.812], [-0.003, 2.496, 12.812], [-6.52, -1.283, 15.722], [-2.173, 6.243, 15.722], [-4.345, 2.48, 15.722], [-6.516, 1.228, 17.199], [-2.17, 1.226, 17.199], [-4.345, 4.991, 17.199], [-4.346, -0.028, 19.483], [-6.519, 3.736, 19.484], [-2.172, 3.736, 19.482], [-2.173, 6.246, 20.995], [-4.346, 2.482, 20.995], [-6.519, -1.282, 20.995], [-6.524, 1.22, 23.414], [-2.178, 1.221, 23.414], [-4.35, 4.984, 23.414], [-4.351, -0.034, 24.923], [-6.525, 3.73, 24.921], [-2.179, 3.73, 24.926]]}, "structure_relaxed_in_r2scan": {"lattice_angstrom": [[0.0, 7.528, 0.0], [-6.519, -3.764, 0.0], [2.121, 1.286, 44.16]], "species": ["Sb", "Sb", "Sb", "Sb", "Sb", "Sb", "Se", "Se", "Se", "Cd", "Cd", "Cd", "Se", "Se", "Se", "Cd", "Cd", "Cd", "Se", "Se", "Se", "Cd", "Cd", "Cd", "Se", "Se", "Se", "Cd", "Cd", "Cd", "Se", "Se", "Se", "Cd", "Cd", "Cd", "Se", "Se", "Se", "Cd", "Cd", "Cd", "Se", "Se", "Se", "Cd", "Cd", "Cd", "Se", "Se", "Se", "Cd", "Cd", "Cd", "Sb", "Sb", "Sb", "Sb", "Sb", "Sb", "Sb", "Sb", "Sb", "Sb", "Sb", "Sb", "Sb", "Sb", "Sb", "Sb", "Sb", "Sb"], "cartesian_positions_angstrom": [[-0.014, 4.987, -16.957], [-4.357, 4.989, -16.957], [-2.184, 1.222, -16.957], [0.0, 7.49, -15.441], [-2.175, 3.726, -15.441], [-4.348, -0.036, -15.441], [-6.548, -1.246, -12.907], [-2.201, 6.282, -12.907], [-4.374, 2.518, -12.906], [-0.023, 0.007, -11.953], [-4.369, 0.006, -11.953], [-2.196, 3.771, -11.952], [-0.006, 0.006, -9.277], [-4.352, 0.006, -9.277], [-2.179, 3.77, -9.277], [-6.525, -1.248, -8.441], [-2.179, 6.28, -8.441], [-4.352, 2.516, -8.442], [-6.519, -1.255, -5.757], [-2.173, 6.273, -5.757], [-4.346, 2.509, -5.757], [-4.346, 0.0, -4.877], [0.0, 0.0, -4.877], [-2.173, 3.764, -4.877], [-4.346, 0.0, -2.212], [0.0, 0.0, -2.212], [-2.173, 3.764, -2.212], [-6.519, -1.255, -1.332], [-2.173, 6.273, -1.332], [-4.346, 2.509, -1.332], [-6.519, -1.255, 1.332], [-2.173, 6.273, 1.332], [-4.346, 2.509, 1.332], [-4.346, 0.0, 2.212], [0.0, 0.0, 2.212], [-2.173, 3.764, 2.212], [-4.346, 0.0, 4.877], [0.0, 0.0, 4.877], [-2.173, 3.764, 4.877], [-6.519, -1.255, 5.757], [-2.173, 6.273, 5.757], [-4.346, 2.509, 5.757], [-6.52, -1.262, 8.437], [-2.174, 6.266, 8.437], [-4.347, 2.502, 8.437], [-6.518, -3.772, 9.294], [-2.172, 3.756, 9.294], [-4.345, -0.008, 9.294], [-0.006, 7.515, 11.985], [-4.352, -0.013, 11.985], [-2.179, 3.751, 11.985], [-4.353, 2.497, 12.858], [-2.18, 6.261, 12.858], [-0.007, 2.497, 12.858], [-6.499, -1.293, 15.75], [-2.153, 6.235, 15.75], [-4.326, 2.471, 15.75], [-6.482, 1.206, 17.215], [-2.136, 1.206, 17.215], [-4.31, 4.97, 17.215], [-4.349, -0.028, 19.481], [-6.522, 3.736, 19.481], [-2.175, 3.736, 19.481], [-2.157, 6.235, 21.004], [-4.33, 2.471, 21.004], [-6.504, -1.293, 21.004], [-6.549, 1.236, 23.309], [-2.203, 1.237, 23.309], [-4.375, 5.0, 23.309], [-4.367, -0.024, 24.832], [-6.54, 3.74, 24.831], [-2.194, 3.74, 24.833]]}}], "notes_on_the_results": {"notes": ["at electron barriers under 0.16 eV the Fermi level is inside r²SCAN's own conduction band, whose electrons may hold the barrier up", "the calculated gap is 0.2 to 0.4 eV narrower than the measured one"]}, "run_times": ["structure search with the learned potential PET-MAD (72 atoms): 363 s on 16 vCPUs (AMD EPYC).", "r²SCAN relaxation in our DFT code (72 atoms): 101 s on 16 vCPUs (Intel Xeon).", "r²SCAN single point in our DFT code (72 atoms): 361 s on 16 vCPUs (AMD EPYC)."]}